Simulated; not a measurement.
{"formula": "ZnSe", "space_group": "F-43m", "property": "the optical frequencies, with the atoms that move in each", "method": {"name": "lattice dynamics at Γ, starting from the crystal as relaxed in r²SCAN0", "program": "our DFT code", "run_in": "r²SCAN0", "as_run": ["Our DFT code calculated the vibrations at Γ by perturbation theory in r²SCAN0, for the relaxed crystal."], "in_general": "The harmonic frequencies at the zone centre of the primitive cell are calculated in the ground state's own method and magnetic order, for a metal or an insulator. They leave out the longitudinal shift, anharmonicity and the rest of the zone, so they can't show that a crystal is stable. Against 15 or more crystals' measurements, r²SCAN's and HSE06's highest frequency was typically 2 or 3% off, more if soft. Our DFT code gives the force constants, or VASP the forces on displaced atoms, from which our own scripts take them. The scripts impose the crystal's symmetry and the acoustic sum rule, and find the modes."}, "notes": ["Our DFT code calculated the vibrations at Γ by perturbation theory in r²SCAN0, for the relaxed crystal."], "structure": {"cell": {"a": 5.664}, "sites": [["Zn", "4a", 0, 0, 0], ["Se", "4c", 0.25, 0.25, 0.25]], "relaxed_in": "r²SCAN0", "starting_structure": "a measured one from the Crystallography Open Database"}, "values": {"lowest_optical_vibration_at_Γ_in_cm⁻¹": 208, "highest_vibration_at_Γ_without_the_longitudinal_shift_in_cm⁻¹": 208}, "notes_on_the_results": {"notes": ["Optical vibrations at Γ in cm⁻¹: 208 (×3). Its kinetic energy is 55% Zn and 45% Se. In a polar crystal these are the transverse frequencies.", "Each element's frequency in cm⁻¹, if one of its atoms moved in every primitive cell, all in step, with the other atoms held, as a root mean square over sites and directions: Zn 154 and Se 140. The root mean square of all the frequencies at Γ, with the three acoustic ones as zero, is 147 cm⁻¹."]}, "run_times": {"this_calculation": ["Our DFT code, r²SCAN0 DFPT Γ-point phonons with their ground state (2 atoms, 7×7×7 k-mesh): 39 s on 16 vCPUs (Intel Xeon)."]}}